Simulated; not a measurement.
{"formula": "Hg2NbBr5", "space_group": "I4mm", "property": "magnetic ground state among collinear orders", "method": {"name": "r²SCAN+rVV10", "program": "dft", "known_error": "On oxides and halides that come out as metals without a U in our tests, it told rightly whether a magnet has a net moment or is an antiferromagnet in 25 of 44, and gave moments to 32 of 38 that have no magnetic order. Its competing phases and elements may have used any of our builds. Put on one zero, their energies agreed within 0.13 meV per atom in nine of ten, but about one magnetic run in fifty ended in another state."}, "notes": ["The moments are spins alone, and a site's is that within a sphere whose radius is about 0.4 of its atom's shortest bond. That holds only a third to three quarters of a 4d or 5d ion's spin.", "The values with spin–orbit coupling rest on a further run, with no atom moved and the spins started along c. All the others leave it out.", "Without a U, r²SCAN+rVV10 can turn an insulating oxide or halide with moments into a metal.", "r²SCAN+rVV10 can give a metal moments that are too large, or that the real one lacks, and can choose the wrong order."], "caution": "Some of these results are doubtful; see the notes after them.", "values": {"magnetic_order": "antiferromagnetic", "kind_of_order_is_decided_in_this_method": true, "net_moment_μB_per_formula_unit": 0.0, "site_moments_μB": {"Nb": [0.35, -0.35]}, "with_spin_orbit": {"sizes_of_spin_moments_μB": {"Nb": 0.3}}, "without_it_on_the_same_k_points": {"sizes_of_spin_moments_μB": {"Nb": 0.3}}, "list_of_orders": [{"order": "the ground state's order (spins opposed in none of the Nb–Nb pairs at 5.81 Å and all at 7.25 Å)", "energy_meV_per_magnetic_atom": -5.3}, {"order": "parallel spins", "energy_meV_per_magnetic_atom": 0}, {"order": "spins opposed in all of the Nb–Nb pairs at 5.81 Å and half at 7.25 Å", "energy_meV_per_magnetic_atom": 6.0}, {"order": "spins opposed in none of the Nb–Nb pairs at 5.81 Å and half at 7.25 Å", "energy_meV_per_magnetic_atom": 18.4}]}, "structure": {"cell": {"a": 9.4, "c": 5.814}, "sites": [["Hg", "4b", 0, 0.5, 0], ["Nb", "2a", 0, 0, 0.1455], ["Br", "2a", 0, 0, 0.5562], ["Br", "8c", 0.1821, 0.1821, 0.0448]], "relaxed_in": "r²SCAN+rVV10", "starting_structure": "a calculated one from the Alexandria database"}, "ground_state": {"method": "r²SCAN+rVV10", "program": "dft", "energy_above_hull_meV_per_atom": 118}, "notes_on_the_results": {"notes": ["By their coarse meshes of k-points, the list's energies can be several meV off.", "Spins are parallel out to 5.81 Å, and opposed in all of the Nb–Nb pairs at 7.25 Å and in none at 9.40 Å. The spins form alternating (100) layers, 4.7 Å apart.", "This is the lowest state found from 11 collinear starts. The list's distances and energies, per Nb, are from rougher runs with fewer k-points, on the structure relaxed from parallel spins. With the full k-points, and relaxed only where that promised a gain, this state lies 7.9 meV per Nb below parallel spins. Relaxing this order promised next to no gain, so its structure is the one to which the parallel start relaxed. The list leaves out the state without moments, which lies at +60."]}}